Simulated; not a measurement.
{"material": "amorphous SiO₂/largely crystalline HfO₂ with an oxide layer of 75% Pm and 25% Mg", "family": "dipole layers between amorphous silica and largely crystalline hafnia", "design": {"dopant": "Pm", "codopant": "Mg", "share": 25}, "added_cations_1e14_per_cm2": {"Mg": 1.81, "Pm": 5.44}, "method": "Learned potentials made this structure. NEP89 quenched the two films, and PET-MAD relaxed them, and then, with every mass set to 25 u, melted the middle of the stack at 5000 K, held it at 3200 K for 4.5 ps, cooled it to 1400 K in 9 ps and then to 100 K, and relaxed it. r²SCAN in our DFT code at 500 eV (PAW, Γ point, dipole correction) then relaxed it for up to 12 steps, towards 0.12 eV/Å. Atoms tagged 0 stayed where the potentials put them, and those tagged 2 moved as one body. The undoped stacks' and crystalline oxides' values were calculated beforehand in our DFT code, with the same PAW files. A threshold shift is the vacuum step of a blank, which is the same stack with a layer of HfO₂, less this stack's. The learned potential is poor for open 4f shells, so it melted La in place of Pm, and only the DFT relaxation tells the two apart. There Pm is trivalent, with its 4f electrons held in the core, so their levels are left out of the gap.", "check_against_measurements": "This method missed its check: for six elements, differences between mean shifts were 0.32 V off, where 0.25 was allowed and predicting no change gives 0.44. That supports a large change's direction, and not its size. The other quantities are unchecked. No measured shift was compared for Pm.", "limits": "There is no silicon channel, gate metal or fixed charge, and the layer was put at the interface by hand. The potentials have no explicit long-range electrostatics. PET-MAD's energies favour large dipoles more than r²SCAN's do, so it probably exaggerates differences between layers. The slab's free faces can set its gap. The melt's height is fixed by an assumed volume for each oxide, which the added thickness mostly repeats.", "note": "This is one small glass. Its step scatters from glass to glass by 0.6 to 1.2 V, depending on the layer, so only the mean of many is a prediction. A state's shares are as our DFT code divides it among the atoms, and another division would give other shares.", "caution": "Some of these results are doubtful; see the notes after them.", "zero_of_the_shifts": "The blank only adds HfO₂ to HfO₂, which should shift nothing, yet its vacuum step lies 0.26 ± 0.05 V from that of the stack with no layer, for an unknown cause. So the zero of these shifts is unsure by about that much, and those from the blank were mostly more negative than the measured ones.", "threshold_shift_of_all_cells_V": {"mean": -0.619, "standard_error": 0.078, "cells": 128, "mean_from_the_stack_with_no_layer": -0.355}, "r2SCAN": {"vacuum_step_hafnia_less_silica_eV": -1.291, "slab_gap_eV": 3.73, "highest_filled_state_shares": {"O": 0.95, "Si": 0.02, "Hf": 0.02, "Pm": 0.02, "Mg": 0.0}, "lowest_empty_state_shares": {"O": 0.4, "Si": 0.0, "Hf": 0.6, "Pm": 0.0, "Mg": 0.0}, "threshold_shift_V": -0.294, "largest_force_left_eV_per_angstrom": 0.06, "dopants": {"Mg": {"effective_coordination_number": 3.92, "oxygen_bond_angstrom": 1.991, "share_of_its_oxygens_on_Si": 1.0, "share_of_its_oxygens_on_Hf": 0.0}, "Pm": {"effective_coordination_number": 4.79, "oxygen_bond_angstrom": 2.337, "share_of_its_oxygens_on_Si": 0.57, "share_of_its_oxygens_on_Hf": 0.43}}, "Si_O_Si_bridges": 40, "oxygens_on_one_Si": 16, "O_O_bonds": 0}, "structure_from_the_learned_potentials": {"cell_angstrom": [10.5, 10.5, 29.0], "elements": "O O Si O O O O Si O O O Si O O O Si O Si Si O O O O O O O Si O Si Si O O O Si O O Si O Si O Si O O O O Si O O Si O Si O O O O Si O O Si O O Si Si O O Si Si O Si Si O O O Hf O Hf O Hf Hf Hf Hf Hf O O O O O Hf O O O O O O O Hf O Hf O Hf O Hf O O Hf O Hf O Hf O O O Hf O O O O Hf O O O O O Hf O Hf Hf O O O Hf O Hf O O O O Hf O Hf O O O O O Pm O O Mg Pm Mg O O O Pm Pm Pm O O O O Pm O", "tags": "0111011001111001111101001101100101010000011001100000110001111011000011011112221212222212111212112221222111221211112221221212112112111111222221211111111111111111111", "positions_angstrom": [[8.967, 6.445, 8.212], [7.502, 0.882, 13.339], [2.101, 3.978, 14.318], [4.637, 6.752, 9.861], [9.405, 0.626, 8.098], [8.608, 6.349, 12.602], [9.231, 5.076, 10.355], [9.169, 3.607, 6.343], [5.308, 5.463, 5.385], [4.588, 7.297, 12.49], [5.366, 0.005, 11.412], [8.719, 7.815, 13.442], [2.272, 7.587, 11.222], [7.286, 8.563, 7.976], [1.901, 3.538, 7.625], [0.661, 8.792, 14.999], [8.697, 0.438, 10.59], [2.059, 4.36, 8.966], [9.715, 10.337, 9.531], [2.965, 9.469, 9.737], [4.008, 9.13, 7.465], [3.686, 4.585, 9.014], [6.119, 5.39, 7.817], [0.86, 5.498, 8.886], [3.941, 2.36, 11.12], [6.832, 4.873, 11.358], [3.455, 10.267, 8.46], [8.595, 3.097, 12.187], [1.968, 9.28, 10.967], [6.698, 5.622, 6.265], [3.082, 10.198, 5.303], [0.629, 10.167, 10.431], [2.336, 0.606, 7.637], [6.322, 1.709, 14.086], [7.866, 4.524, 5.918], [0.307, 10.278, 14.542], [9.377, 0.523, 6.471], [7.292, 7.122, 5.91], [1.704, 3.716, 6.023], [3.676, 7.601, 5.169], [1.979, 0.696, 6.042], [10.235, 7.642, 14.156], [7.528, 7.769, 14.51], [3.804, 6.419, 7.349], [4.608, 0.813, 8.983], [2.899, 3.536, 11.478], [6.42, 2.279, 10.6], [8.884, 2.026, 6.019], [8.414, 7.812, 8.887], [9.402, 3.874, 7.928], [4.685, 5.792, 8.54], [0.396, 0.261, 5.894], [1.751, 3.521, 10.317], [2.19, 3.161, 12.884], [2.661, 4.949, 5.46], [9.754, 5.168, 8.833], [0.123, 4.007, 5.661], [0.683, 4.807, 14.304], [7.053, 3.253, 11.746], [3.407, 5.115, 11.581], [7.713, 7.269, 10.283], [7.172, 8.71, 6.342], [8.074, 5.911, 11.118], [6.172, 3.152, 13.166], [8.358, 9.813, 5.973], [4.127, 9.036, 5.848], [3.829, 6.07, 5.766], [2.122, 2.226, 5.466], [3.737, 6.714, 11.249], [5.054, 1.308, 10.519], [5.762, 9.239, 5.676], [9.644, 8.762, 9.134], [7.218, 3.489, 20.272], [6.818, 4.446, 17.462], [4.985, 0.844, 14.195], [3.87, 9.334, 22.296], [0.369, 5.453, 23.776], [2.117, 1.497, 23.399], [3.539, 3.02, 17.126], [7.366, 4.09, 22.306], [5.445, 7.049, 20.112], [2.119, 6.75, 23.404], [9.108, 5.5, 21.824], [7.37, 7.898, 23.831], [9.106, 0.249, 21.813], [0.368, 7.896, 23.826], [4.849, 7.324, 15.667], [0.368, 4.087, 22.301], [0.856, 6.615, 19.418], [0.674, 9.56, 20.145], [3.749, 0.906, 19.757], [5.621, 8.22, 22.015], [3.75, 6.212, 19.435], [2.117, 5.499, 21.82], [2.562, 5.023, 17.521], [0.914, 8.432, 18.486], [7.366, 2.645, 23.828], [7.368, 9.336, 22.296], [9.115, 2.974, 22.012], [9.229, 6.518, 19.806], [9.117, 8.22, 22.012], [0.367, 9.335, 22.297], [7.362, 0.203, 23.77], [2.907, 8.146, 17.728], [4.025, 6.424, 17.298], [10.255, 1.585, 19.141], [9.114, 1.499, 23.398], [5.616, 2.973, 22.014], [1.618, 0.996, 19.739], [5.619, 5.502, 21.822], [0.223, 4.164, 20.172], [5.47, 3.0, 18.177], [9.036, 3.139, 19.454], [7.461, 5.243, 15.804], [3.87, 0.2, 23.769], [2.12, 2.97, 22.009], [0.368, 2.643, 23.821], [5.382, 2.168, 20.031], [5.615, 0.25, 21.81], [3.868, 7.894, 23.826], [6.634, 0.904, 19.223], [2.118, 8.22, 22.012], [6.707, 2.301, 15.554], [5.62, 6.749, 23.409], [8.113, 10.434, 16.686], [6.504, 1.032, 17.244], [5.616, 1.496, 23.399], [0.243, 8.774, 16.555], [3.892, 3.79, 20.296], [0.36, 0.202, 23.769], [3.959, 9.884, 18.285], [8.172, 2.762, 17.649], [2.193, 4.833, 19.506], [8.73, 9.08, 12.488], [3.111, 5.259, 14.291], [4.298, 1.092, 17.061], [7.365, 5.453, 23.786], [9.117, 6.75, 23.408], [3.865, 2.642, 23.828], [3.868, 4.086, 22.303], [2.115, 0.247, 21.816], [2.173, 2.789, 18.626], [3.868, 5.452, 23.778], [7.413, 7.306, 20.271], [2.384, 2.927, 15.5], [7.52, 8.152, 16.844], [9.353, 7.994, 18.508], [5.981, 6.357, 18.172], [7.272, 10.226, 11.748], [4.076, 9.392, 13.694], [1.587, 6.519, 13.908], [5.736, 9.52, 17.403], [9.871, 2.218, 14.751], [8.573, 5.099, 18.614], [8.955, 4.123, 14.361], [10.131, 0.971, 16.624], [5.459, 5.733, 14.261], [4.875, 4.623, 16.432], [2.128, 8.22, 14.666], [4.438, 8.805, 19.993], [2.285, 9.974, 12.356], [9.927, 0.944, 12.74], [1.863, 10.454, 18.08]]}, "structure_after_r2SCAN": {"cell_angstrom": [10.5, 10.5, 29.0], "elements": "O O Si O O O O Si O O O Si O O O Si O Si Si O O O O O O O Si O Si Si O O O Si O O Si O Si O Si O O O O Si O O Si O Si O O O O Si O O Si O O Si Si O O Si Si O Si Si O O O Hf O Hf O Hf Hf Hf Hf Hf O O O O O Hf O O O O O O O Hf O Hf O Hf O Hf O O Hf O Hf O Hf O O O Hf O O O O Hf O O O O O Hf O Hf Hf O O O Hf O Hf O O O O Hf O Hf O O O O O Pm O O Mg Pm Mg O O O Pm Pm Pm O O O O Pm O", "tags": "0111011001111001111101001101100101010000011001100000110001111011000011011112221212222212111212112221222111221211112221221212112112111111222221211111111111111111111", "positions_angstrom": [[8.967, 6.445, 8.212], [7.389, 0.912, 13.251], [1.988, 4.046, 14.233], [4.624, 6.763, 9.851], [9.405, 0.626, 8.098], [8.511, 6.368, 12.614], [9.21, 5.096, 10.359], [9.169, 3.607, 6.343], [5.308, 5.463, 5.385], [4.565, 7.297, 12.476], [5.326, 0.01, 11.386], [8.66, 7.851, 13.424], [2.243, 7.556, 11.207], [7.286, 8.563, 7.976], [1.901, 3.538, 7.625], [0.592, 8.894, 14.889], [8.661, 0.461, 10.578], [2.06, 4.366, 8.958], [9.714, 10.351, 9.552], [2.906, 9.448, 9.696], [4.008, 9.13, 7.465], [3.687, 4.582, 9.001], [6.119, 5.39, 7.817], [0.86, 5.498, 8.886], [3.893, 2.348, 11.106], [6.763, 4.909, 11.322], [3.455, 10.267, 8.46], [8.477, 3.153, 12.2], [1.966, 9.279, 10.972], [6.698, 5.622, 6.265], [3.082, 10.198, 5.303], [0.603, 10.172, 10.5], [2.336, 0.606, 7.637], [6.184, 1.715, 14.002], [7.866, 4.524, 5.918], [0.24, 10.364, 14.397], [9.377, 0.523, 6.471], [7.292, 7.122, 5.91], [1.704, 3.716, 6.023], [3.676, 7.601, 5.169], [1.979, 0.696, 6.042], [10.2, 7.705, 14.07], [7.522, 7.847, 14.541], [3.804, 6.419, 7.349], [4.608, 0.813, 8.983], [2.873, 3.537, 11.456], [6.366, 2.315, 10.542], [8.884, 2.026, 6.019], [8.414, 7.812, 8.887], [9.402, 3.874, 7.928], [4.685, 5.792, 8.54], [0.396, 0.261, 5.894], [1.732, 3.52, 10.292], [2.125, 3.19, 12.841], [2.661, 4.949, 5.46], [9.754, 5.168, 8.833], [0.123, 4.007, 5.661], [0.569, 4.875, 14.182], [6.94, 3.287, 11.711], [3.418, 5.105, 11.554], [7.688, 7.278, 10.27], [7.172, 8.71, 6.342], [8.03, 5.924, 11.106], [5.99, 3.146, 13.073], [8.358, 9.813, 5.973], [4.127, 9.036, 5.848], [3.829, 6.07, 5.766], [2.122, 2.226, 5.466], [3.714, 6.709, 11.232], [5.018, 1.318, 10.511], [5.762, 9.239, 5.676], [9.632, 8.773, 9.155], [7.113, 3.54, 20.121], [6.719, 4.494, 17.242], [4.933, 0.749, 14.194], [3.752, 9.398, 22.133], [0.25, 5.517, 23.613], [1.999, 1.561, 23.236], [3.431, 3.112, 17.011], [7.247, 4.154, 22.143], [5.343, 7.129, 19.948], [2.0, 6.814, 23.241], [8.99, 5.564, 21.661], [7.252, 7.962, 23.667], [8.988, 0.313, 21.65], [0.25, 7.96, 23.663], [4.717, 7.411, 15.466], [0.25, 4.151, 22.138], [0.723, 6.697, 19.274], [0.532, 9.634, 19.99], [3.62, 0.994, 19.614], [5.503, 8.284, 21.852], [3.683, 6.261, 19.264], [1.999, 5.563, 21.657], [2.445, 5.132, 17.373], [0.777, 8.516, 18.343], [7.247, 2.709, 23.665], [7.249, 9.4, 22.133], [8.996, 3.038, 21.849], [9.11, 6.567, 19.63], [8.999, 8.284, 21.849], [0.249, 9.399, 22.134], [7.244, 0.267, 23.607], [2.779, 8.222, 17.595], [3.916, 6.529, 17.126], [10.14, 1.656, 18.897], [8.995, 1.563, 23.235], [5.498, 3.037, 21.851], [1.496, 1.095, 19.576], [5.501, 5.566, 21.659], [0.098, 4.228, 20.008], [5.373, 3.095, 18.028], [8.915, 3.2, 19.266], [7.32, 5.213, 15.53], [3.751, 0.264, 23.606], [2.001, 3.034, 21.846], [0.25, 2.707, 23.658], [5.27, 2.255, 19.873], [5.497, 0.314, 21.647], [3.75, 7.958, 23.663], [6.502, 0.97, 19.065], [2.0, 8.284, 21.849], [6.558, 2.371, 15.445], [5.501, 6.813, 23.246], [7.991, 10.479, 16.57], [6.373, 1.08, 17.087], [5.498, 1.56, 23.236], [0.131, 8.943, 16.433], [3.778, 3.863, 20.14], [0.242, 0.266, 23.606], [3.825, 9.97, 18.15], [8.047, 2.824, 17.482], [2.074, 4.92, 19.348], [8.648, 9.109, 12.46], [3.003, 5.324, 14.213], [4.163, 1.185, 16.955], [7.246, 5.517, 23.623], [8.998, 6.814, 23.245], [3.746, 2.706, 23.665], [3.75, 4.15, 22.14], [1.997, 0.311, 21.653], [2.053, 2.892, 18.499], [3.75, 5.516, 23.615], [7.31, 7.392, 20.106], [2.243, 3.01, 15.43], [7.37, 8.27, 16.762], [9.214, 8.016, 18.304], [5.896, 6.49, 17.961], [7.196, 10.19, 11.671], [4.035, 9.286, 13.722], [1.506, 6.6, 13.794], [5.579, 9.576, 17.242], [9.708, 2.255, 14.712], [8.44, 5.151, 18.442], [8.912, 4.18, 14.242], [9.985, 0.966, 16.494], [5.318, 5.729, 14.184], [4.758, 4.711, 16.277], [2.061, 8.287, 14.624], [4.307, 8.874, 19.85], [2.398, 9.917, 12.342], [9.65, 0.985, 12.757], [1.739, 10.538, 17.941]]}, "notes_on_the_results": {"known_limit": "Where our DFT code holds a lanthanide's 4f shell in the core, it uses pslibrary's PAW files with an added f projector. That projector was set by agreement with VASP, so a repeat in VASP isn't wholly independent. "}, "run_times": ["melt and quench of 2 cells with the learned potential PET-MAD, 64 runs (163 atoms): 2,687 to 6,973 s each on 4 vCPUs (AMD EPYC, Intel Xeon).", "r²SCAN relaxation in our DFT code, 128 runs (163 atoms): 160 to 1,145 s each on 16 vCPUs (AMD EPYC, Intel Xeon).", "HSE06 single point in our DFT code, 4 runs (163 atoms): 549 to 961 s each on 16 vCPUs (AMD EPYC, Intel Xeon)."]}